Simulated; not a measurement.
{"formula": "ScHfIrAu", "space_group": "P4mm", "property": "optical response and colour of a metal", "method": {"name": "r²SCAN", "program": "dft", "known_error": "In our tests on 21 metals, its reflectance near 633 nm missed the measured one by 4 percentage points in the median, but by 19 to 28 in copper, TiN and AuAl₂, and in an earlier test by 38 in VN."}, "notes": ["The spectrum is that of independent particles, without local fields or spin–orbit coupling. The free electrons' damping isn't calculated, but taken as 0.1 eV. The transitions between bands are smeared by 0.1 eV, and their lifetimes, which would smooth peaks and dips, are left out.", "A reflectance is a flat surface's at normal incidence, and the colour is that of its mirror reflection in daylight. They and ε are means over polarisations. The film is free-standing and has that mean ε, and the sunlight is AM1.5G. The sphere is far smaller than the wavelength, and a value for a range is a mean over photon energy. The dip is the lowest clear local minimum from 390 to 750 nm, and its place is only rough.", "r²SCAN puts the filled d bands of Au too high, so any transitions from them begin too low, in a true metal by some tenths of an eV.", "The lowest plasmon is taken as the first energy at which ε₁ rises through zero with an ε₂ under 2, or under 5 if that zero is sharp. The strongest peak of energy loss can lie far higher. Over 8 eV ε₁ often grazes zero, so the plasmon can be many eV wide, and another zero could have counted. Its energy hasn't been tested against measurement."], "structure": {"cell": {"a": 3.188, "c": 7.177}, "sites": [["Sc", "1a", 0, 0, 0], ["Hf", "1a", 0, 0, 0.4714], ["Ir", "1b", 0.5, 0.5, 0.2434], ["Au", "1b", 0.5, 0.5, 0.737]], "relaxed_in": "r²SCAN", "starting_structure": "a calculated one from the Alexandria database"}, "values": {"unscreened_plasma_energy_of_free_electrons_eV": 4.77, "least_unscreened_plasma_energy_over_polarisations_eV": 3.96, "polarisation_of_plasmon_and_onset": "across c", "lowest_plasmon_eV": 12.8, "interband_onset_eV": null, "reflectance_percent": {"450 nm": 28, "550 nm": 45, "633 nm": 56, "650 nm": 58}, "permittivity_at_633_nm": {"ε1": -5.1, "ε2": 9.7}, "dip_in_reflectance": {"wavelength_nm": 450, "reflectance_percent": 28}, "interband_ε2": {"0.5 eV": 69, "0.75 eV": 50, "1 eV": 45, "1.25 eV": 24, "1.5 eV": 17, "2 eV": 9.3, "3 eV": 7.8, "5 eV": 14}, "plasmonic_quality_−ε1/ε2_at_633_nm": 0.52, "colour_CIELAB": {"L*": 73, "a*": 4, "b*": 20, "C*": 21}, "sunlight_absorbed_by_an_opaque_piece_percent": 41, "daylight_through_a_10_nm_film_percent": 45, "width_of_hyperbolic_range_eV": 0.0, "absorption_of_a_small_sphere_in_water_um2_per_um3": {"400 to 700 nm": 23, "700 to 1350 nm": 5.5}, "mean_interband_ε2_from_800_to_2500_nm": 38}, "ground_state": {"method": "r²SCAN", "program": "dft", "energy_above_hull_meV_per_atom": 117, "magnetic_order": "none"}, "notes_on_the_results": {"notes": ["The free electrons' plasma energy is 4.77 eV (5.1 across c and 4.0 along c). The plasmon is given for light polarised across c, where the crystal conducts best. That polarisation's ε₁ first rises through zero at 2.40 eV, but with an ε₂ of 8.1 that is too damped to count as a plasmon. The lowest zero that is sharp, or has little loss, is the plasmon at 12.80 eV.", "Up to 8 eV, the mean ε₂ of the transitions between bands has a local peak of 14 at 4.9 eV. For light polarised across c, the ε₂ of the transitions between bands is already over 1 at 0.3 eV, the lowest energy that is looked at, so no onset is given. A clear window, in which it stays under 1 just above the plasmon, is looked for only where the plasmon lies under 5 eV.", "At 633 nm, by axis, ε is −3.5 + 10i across c and −8.2 + 8.3i along c. Depending on the polarisation, it reflects 51% across c and 66% along c, a contrast of 14 points by the unrounded values.", "Between 0.5 and 5 eV, a small sphere of it in water absorbs with its most prominent peak at 2.40 eV, where its cross-section for each volume is 31 μm² per μm³ and ε is −1.5 + 5.7i for the polarisation that absorbs most. The sphere's plasmon needs ε₁ near −3.5 and a small ε₂.", "From 2.41 eV to 2.53 eV, ε₁ is negative for one polarisation and positive for another. But to count as hyperbolic it has to be larger in size than ε₂ in both, and no such range is 0.05 eV wide. Within that stretch it comes nearest at 2.48 eV, where ε is 0.86 + 7.6i across c and −0.58 + 5.3i along c."]}, "run_times": {"this_property": ["r²SCAN single point with independent-particle optics (4 atoms, 768 k-points, 192-point k-mesh for the optics, 76 bands, k·p interpolation between the k-points): 53 s on 4 vCPUs (Intel Xeon)."]}}